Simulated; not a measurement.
{"formula": "Fe3Cr2Sn(PO4)6", "space_group": "P1", "property": "magnetic ground state among collinear orders", "method": {"name": "r²SCAN+U (U = 2.5 eV on Fe and 1 eV on Cr)", "program": "dft", "known_error": "On oxides and halides with a U in our tests, it told rightly whether a magnet has a net moment or is an antiferromagnet in 158 of 184, missed measured ordered moments by 0.3 μB on average, and gave an order to 10 of 11 that really have none. Its competing phases and elements may have used any of our builds. Put on one zero, their energies agreed within 0.13 meV per atom in nine of ten, but about one magnetic run in fifty ended in another state."}, "notes": ["The moments are spins alone, and a site's is that within a sphere whose radius is about 0.4 of its atom's shortest bond.", "A label such as Fe1 counts that element's sites, in the structure's order.", "The values with spin–orbit coupling rest on a further run, with no atom moved and the spins started along c. All the others leave it out.", "The polarisation is averaged over about 0.1 eV.", "Moments that are too large can reverse the polarisation's sign, as they do in iron.", "With a U, an order of the d orbitals can distort a crystal far more than it really does."], "caution": "Some of these results are doubtful; see the notes after them.", "values": {"magnetic_order": "ferrimagnetic", "kind_of_order_is_decided_in_this_method": false, "net_moment_μB_per_formula_unit": 5.72, "magnetisation_T": 0.15, "site_moments_μB": {"Fe1": -3.99, "Fe2": 3.99, "Fe3": 3.99, "Cr1": -2.64, "Cr2": 3.1, "O9": 0.09, "O24": 0.09, "O4": 0.09, "O3": 0.05, "O11": 0.06, "O7": 0.06, "O1": -0.08, "O5": -0.07, "O20": -0.08, "O17": 0.09, "O13": 0.09, "O8": 0.09, "O2": -0.04, "O22": -0.04, "O18": -0.04, "O10": 0.06, "O14": 0.05, "O6": 0.06}, "spin_polarisation_at_fermi_level_percent": 7, "with_spin_orbit": {"sizes_of_spin_moments_μB": {"Fe": 3.99, "Cr": {"from": 2.64, "to": 3.1}}, "net_spin_moment_μB_per_formula_unit": 5.72}, "without_it_on_the_same_k_points": {"sizes_of_spin_moments_μB": {"Fe": 3.99, "Cr": {"from": 2.64, "to": 3.1}}, "net_spin_moment_μB_per_formula_unit": 5.72}, "list_of_orders": [{"order": "the ground state's order (spins opposed in all of the Cr2–Fe1 pairs at 2.92 Å, all of the Cr1–Fe2 pairs at 3.02 Å, all of the Cr1–Fe3 pairs at 3.04 Å, none of the Cr2–Fe2 pairs at 4.94 Å and none at 4.97 Å)", "energy_meV_per_magnetic_atom": -17.9}, {"order": "spins opposed in all of the Cr2–Fe1 pairs at 2.92 Å, all of the Cr1–Fe2 pairs at 3.02 Å, all of the Cr1–Fe3 pairs at 3.04 Å, all of the Cr2–Fe2 pairs at 4.94 Å and none at 4.97 Å", "energy_meV_per_magnetic_atom": -17.1}, {"order": "spins opposed in all of the Cr2–Fe1 pairs at 2.92 Å, all of the Cr1–Fe2 pairs at 3.02 Å, none of the Cr1–Fe3 pairs at 3.04 Å, all of the Cr2–Fe2 pairs at 4.94 Å and all at 4.97 Å", "energy_meV_per_magnetic_atom": -17.0}, {"order": "Cr opposed to Fe (spins opposed in all of the Cr2–Fe1 pairs at 2.92 Å, all of the Cr1–Fe2 pairs at 3.02 Å, all of the Cr1–Fe3 pairs at 3.04 Å, all of the Cr2–Fe2 pairs at 4.94 Å and all at 4.97 Å)", "energy_meV_per_magnetic_atom": -13.1}, {"order": "parallel spins", "energy_meV_per_magnetic_atom": 0}]}, "structure": {"cell": {"a": 8.366, "b": 8.449, "c": 8.542, "alpha": 60.73, "beta": 61.06, "gamma": 61.51}, "sites": [["Fe", "1a", 0, 0, 0], ["Fe", "1a", 0.2129, 0.2087, 0.2015], ["Fe", "1a", 0.5011, 0.5004, 0.5025], ["Cr", "1a", 0.3566, 0.3545, 0.3518], ["Cr", "1a", 0.8595, 0.8584, 0.8578], ["Sn", "1a", 0.7157, 0.7125, 0.7069], ["P", "1a", 0.1149, 0.8, 0.386], ["P", "1a", 0.3046, 0.6033, 0.9026], ["P", "1a", 0.4036, 0.1078, 0.8052], ["P", "1a", 0.6013, 0.9123, 0.3121], ["P", "1a", 0.8096, 0.3971, 0.1054], ["P", "1a", 0.907, 0.306, 0.6006], ["O", "1a", 0.0401, 0.8338, 0.2398], ["O", "1a", 0.1053, 0.7588, 0.9201], ["O", "1a", 0.1063, 0.2985, 0.442], ["O", "1a", 0.1852, 0.9589, 0.3367], ["O", "1a", 0.2507, 0.0298, 0.8539], ["O", "1a", 0.2743, 0.6005, 0.4036], ["O", "1a", 0.2982, 0.4447, 0.1007], ["O", "1a", 0.35, 0.5352, 0.7474], ["O", "1a", 0.3679, 0.1773, 0.9556], ["O", "1a", 0.4146, 0.2642, 0.605], ["O", "1a", 0.4395, 0.1098, 0.2988], ["O", "1a", 0.4598, 0.6781, 0.8609], ["O", "1a", 0.5338, 0.7485, 0.3696], ["O", "1a", 0.6084, 0.4099, 0.2616], ["O", "1a", 0.6093, 0.9516, 0.7877], ["O", "1a", 0.6693, 0.8859, 0.4626], ["O", "1a", 0.7493, 0.3492, 0.5326], ["O", "1a", 0.7556, 0.9287, 0.1167], ["O", "1a", 0.7949, 0.5999, 0.9462], ["O", "1a", 0.8558, 0.2457, 0.0314], ["O", "1a", 0.8655, 0.4611, 0.6706], ["O", "1a", 0.9222, 0.1095, 0.7597], ["O", "1a", 0.9616, 0.7839, 0.5872], ["O", "1a", 0.9638, 0.3614, 0.1739]], "relaxed_in": "r²SCAN+U (U = 2.5 eV on Fe and 1 eV on Cr)", "starting_structure": "a calculated one from the Materials Project"}, "ground_state": {"method": "r²SCAN+U", "program": "dft", "energy_above_hull_meV_per_atom": 71}, "notes_on_the_results": {"notes": ["By their coarse meshes of k-points, the list's energies can be several meV off.", "The crystal's relaxation began in space group R3 with 36 atoms in the primitive cell, and didn't keep that symmetry.", "The magnetic order is undecided, since the lowest states are too close to rank with confidence. One of them has opposed spins and no net moment, and the values are for another. Spins are opposed in all of the Cr2–Fe1 pairs at 2.90 Å and in all of the Cr1–Fe2 pairs at 3.01 Å.", "This is the lowest state found from 44 collinear starts. The list's distances and energies, per Fe or Cr atom, are from rougher runs with fewer k-points, on the structure relaxed from parallel spins. With the two compared states relaxed and with the full k-points, this state lies 18.5 meV per Fe or Cr atom below parallel spins. The list leaves out further states, from −17.0 up.", "The electrons with a U may settle in several states, and this is the lowest that a search found in this cell. The orbitals with a U have less symmetry than the starting structure, and the atoms were free to follow. A run that starts from free atoms' orbitals, with high parallel spins, ends instead in another metallic state. That lies 4 meV per atom above the lowest state that a search of the orbitals finds, with both on a starting guess that a learned potential had relaxed and DFT hadn't.", "The ground state's Fermi level lies less than 0.1 eV above a gap of about 1.4 eV, with 1 electron between them for every 36 atoms. It isn't a half-metal: the majority spin has a gap of 0.76 eV, but the bands that touch have opposite spins.", "The crystal comes out as a metal with its U, which suits insulators: a U favours moments, and an order of charges or orbitals that would open a gap can be missed."]}}